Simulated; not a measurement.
{"material": "amorphous Ta₅₄Lu₃₅Al₁₁ oxide", "family": "amorphous high-κ oxides", "design": {"base": "Ta", "second": "Lu", "second_percent": 35, "third": "Al", "third_percent": 11, "fourth": null, "fourth_percent": 0, "nitrogen": 0}, "nominal_atomic_percent": {"Al": 3.62, "Lu": 11.51, "O": 67.11, "Ta": 17.76}, "method": "The learned potential PET-MAD-S 1.6 cooled 6 melts of about 101 atoms (starting temperature 4200 to 4500 K) at 93 to 99 K/ps, with its pressure corrected to DFT's, to 45% of their starting temperature, and then to 300 K in a few ps. r²SCAN+rVV10 then relaxed each glass's atoms and volume at 0 K. Springs kept the hot anions from pairing. So fast a quench leaves more disorder than a real glass has, and the composition may really crystallise or unmix. VASP then calculated the cells in r²SCAN+rVV10 at one k-point, without spin. A learned potential proposes how the ions follow a strain or a field, and directions in which it slides are pinned. That can leave one cell's modulus a fifth too high. The moduli are Voigt's averages, an upper bound. Neighbours are counted within 1.32 times the cation's usual distance to its three nearest anions, and their means are over the cations. The mean bond length averages each kind of bond's median. The formation energy is from the elements' crystals and molecules, with no correction. The electrons' responses are plain r²SCAN's. The spectrum is of independent electrons on a finer mesh, with the empty bands raised by HSE06's shift. Tauc's line is fitted where α is 30,000 to 200,000 per cm, and no gap is given where it ends well below the cells' lowest transitions. The index is at 633 nm, from ε∞ in a finite field, with that spectrum's dispersion.", "check_against_measurements": {"summary": "Against measurements on dense films and bulk glasses of oxides and oxynitrides, this method's mean error, and its root-mean-square error in a change, were: density 1% low and 5% (45 cases); Young's modulus 18% low and 21% (29 cases); index 1% high and 3% (34 cases); dielectric constant κ 3% low and 37% (76 cases); Tauc gap 13% low and 23% (31 cases, and 1 with no value). Over amorphous materials of all sorts, they were 1% high and 2% for 50 bond lengths, and 1% high and 13% for 53 coordination numbers. No formation energy or thermal conductivity was compared.", "properties": {"density": {"bar": "met", "least_change_taken_as_resolved": "12%"}, "Young's modulus": {"bar": "missed, with an error in a change of 21% (23% among films), against a bar of 11% and 64% for predicting no change", "least_change_taken_as_resolved": "26%"}, "refractive index": {"bar": "missed, with an error in a change of 4.1% among films, against a bar of 3.5% and 19% for predicting no change", "least_change_taken_as_resolved": "7%"}, "dielectric constant κ": {"bar": "missed, with an error in a change of 37% (45% among films), against a bar of 15% and 90% for predicting no change", "least_change_taken_as_resolved": "57%"}, "Tauc gap": {"bar": "missed, with an error in a change of 23%, against a bar of 9% and 39% for predicting no change", "least_change_taken_as_resolved": "26%"}, "mean bond length": {"bar": "missed, with an error in a change of 2.7% among films, against a bar of 2% and 22% for predicting no change", "least_change_taken_as_resolved": "4%"}, "mean coordination number": {"bar": "missed, with an error in a change of 13% (15% among films), against a bar of 10% and 69% for predicting no change", "least_change_taken_as_resolved": "17%"}}}, "density_g_per_cm3": {"mean": 8.134, "standard_error": 0.107, "cells": 6}, "youngs_modulus_gpa": {"mean": 116.204, "standard_error": 3.523, "cells": 6}, "refractive_index": {"mean": 2.034, "standard_error": 0.015, "cells": 4}, "static_dielectric_constant": {"mean": 15.94, "standard_error": 0.34, "cells": 4}, "tauc_gap_ev": {"mean": 4.889, "standard_error": 0.051, "cells": 4}, "mean_coordination": {"mean": 5.97, "standard_error": 0.07, "cells": 6}, "mean_bond_length_angstrom": {"mean": 2.073, "standard_error": 0.004, "cells": 6}, "formation_energy_ev_per_atom": {"mean": -3.31, "standard_error": 0.006, "cells": 6}, "neighbours": {"Al": {"O": {"number": 4.318, "median_distance_angstrom": 1.776}}, "Lu": {"O": {"number": 6.7, "median_distance_angstrom": 2.268}}, "O": {"Al": {"number": 0.233, "median_distance_angstrom": 1.776}, "Lu": {"number": 1.15, "median_distance_angstrom": 2.268}, "Ta": {"number": 1.544, "median_distance_angstrom": 1.973}}, "Ta": {"O": {"number": 5.833, "median_distance_angstrom": 1.973}}}, "spectrum": {"note": "Near and below the gap it includes the defect states that so fast a quench leaves.", "photon_energy_ev": [3.9, 4.4, 4.9, 5.4, 5.9, 6.4, 6.9, 7.4, 7.9], "epsilon_2": [0.0, 0.0, 0.018, 0.488, 1.717, 3.369, 4.356, 4.532, 4.398]}, "notes_on_the_results": {"remarks": ["HSE06's highest filled and lowest empty levels at Γ, which may be a defect's, lie 4.85, 4.62, 5.11, 4.75 eV apart in the cells. It puts the six levels on each side of the gap 1.12 eV further apart, on average, than r²SCAN does.", "Tauc's line is fitted to the cells' mean r²SCAN spectrum of independent electrons, raised by that much, where α is 30,000 to 200,000 cm⁻¹. α first reaches 10,000 cm⁻¹ at 5.10 eV and 100,000 cm⁻¹ at 5.65 eV.", "The cells' own indices are 2.076, 2.027, 2.022, 2.010, and those cells' mean density is 8.056 g/cm³."]}, "run_times": ["melt and quench on the learned potential PET-MAD-S 1.6 (with VASP's single points, to correct its pressure), 6 runs (98 to 103 atoms): 8,822 to 11,092 s each on 4 vCPUs (AMD EPYC, Intel Xeon).", "r²SCAN+rVV10 relaxation in VASP, 6 runs (98 to 103 atoms): 1,680 to 8,669 s each on 16 vCPUs (AMD EPYC).", "r²SCAN response to a field in VASP, 4 runs (98 to 103 atoms): 2,398 to 3,427 s each on 16 vCPUs (AMD EPYC).", "r²SCAN+rVV10 force constants in VASP, 4 runs (98 to 103 atoms): 662 to 852 s each on 16 vCPUs (AMD EPYC, Intel Xeon).", "r²SCAN+rVV10 elastic constants in VASP, 6 runs (98 to 103 atoms): 1,209 to 1,712 s each on 16 vCPUs (AMD EPYC, Intel Xeon).", "HSE06 levels in VASP, 4 runs (98 to 103 atoms): 411 to 1,072 s each on 16 vCPUs (AMD EPYC).", "r²SCAN optical spectrum in VASP, 4 runs (98 to 103 atoms): 854 to 1,341 s each on 16 vCPUs (AMD EPYC)."]}